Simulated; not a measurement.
{"formula": "SrCa5S6", "space_group": "C2/m", "property": "effective masses", "method": {"name": "r²SCAN without spin–orbit coupling or phonons, as the bare bands' conductivity masses, averaged over each edge's carriers at 300 K", "program": "The DFT code and BoltzTraP2 26.3.1", "known_error": "In our tests against HSE06 with spin–orbit coupling, r²SCAN's mean masses were 8% off for the electrons of 12 semiconductors and 13% off for the holes of nine, which were mostly too light."}, "notes": ["A carrier's mass is the harmonic mean over directions.", "The distance to the next band is the least at one k-point, among the states within 0.1 eV of the edge.", "Coordinates of k are in the reciprocal axes of the conventional cell.", "The remaining notes are on the crystal's structure and ground state.", "The gap in r²SCAN is typically 20 to 30% too narrow, by our tests."], "values": {"electron_mass_mₑ": 0.43, "electron_masses_by_direction_mₑ": {"at 2° from [10−1]": 0.44, "across that direction": 0.43}, "electron_density_of_states_mass_mₑ": 1.0, "effective_density_of_conduction_states_at_300_K_per_cm3": 2.7e+19, "conduction_bottom_at": "zone-boundary point k = (0, 1, 0)", "distance_to_the_next_conduction_band_eV": 0.69, "hole_mass_mₑ": 0.9, "hole_masses_by_direction_mₑ": {"along b": 0.89, "across that direction": 0.9}, "hole_density_of_states_mass_mₑ": 1.8, "effective_density_of_valence_states_at_300_K_per_cm3": 5.9e+19, "valence_top_at": "Γ", "distance_to_the_next_valence_band_eV": 0.0}, "structure": {"cell": {"a": 7.053, "b": 12.215, "c": 7.05, "beta": 109.49}, "sites": [["Sr", "2a", 0, 0, 0], ["Ca", "2d", 0, 0.5, 0.5], ["Ca", "4g", 0, 0.3331, 0], ["Ca", "4h", 0, 0.1664, 0.5], ["S", "4i", 0.2561, 0, 0.7447], ["S", "8j", 0.2446, 0.3294, 0.746]], "relaxed_in": "r²SCAN", "starting_structure": "a calculated one from the Alexandria database"}, "ground_state": {"method": "r²SCAN", "program": "dft", "energy_above_hull_meV_per_atom": 10, "magnetic_order": "none"}, "notes_on_the_results": {"notes": ["Three bands meet at the valence top."]}, "run_times": {"this_property": ["r²SCAN single point with band energies, 6 runs (12 atoms, 36 k-points): from 9 s (bands at 64 k-points) to 25 s (bands at 259 k-points) on 16 vCPUs (AMD EPYC), summing to 1.7 min.", "BoltzTraP2, band interpolation and Boltzmann transport (12 atoms, 5 bands, 704 irreducible k-points): 32 s on 4 vCPUs (AMD EPYC).", "Together these used 29 vCPU-minutes."]}}